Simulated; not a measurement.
{"formula": "Cs2YCd3F12", "space_group": "R-3m", "property": "orbital make-up of the electronic states", "method": {"name": "r²SCAN, with Löwdin's projections of the states", "program": "our DFT code", "known_error": "In our tests on 61 crystals, our DFT code and VASP agreed within 0.05 eV on a centre and 1 point on a share nine times in ten, but another choice of orbitals often changes a share by 10 to 60% of itself, and typically moves a centre by 0.1 eV, or by 0.3 for an early metal's d and 0.7 for a metal's p."}, "notes": ["Our DFT code projects the states on free atoms' orbitals, made orthogonal by Löwdin's method, and our own script averages over energy, so counts and shares are approximate.", "A shell's centre is the mean energy of the middle 80% of its filled states, over all its element's atoms, and its marks are the means around their 10% and 90% points. Its count includes its share of the bonds, so a formally empty shell has one too.", "What a shell has below the lowest energy that is counted, as in the 2s bands of N, O and F, is left out, so its count can be short.", "In our tests against measurement (in arXiv:1505.05245 and arXiv:2007.11150), r²SCAN put the d states of Zn and Cd 1.6 to 3.2 eV too high.", "Energies are from the Fermi level, and states are counted down to −12 eV, or −17 for Cs 5p and Cd 4d. A shell may have gaps between its marks, so its centre is a mean and needn't be a level. Weight in a distant band can pull a mark far out, and the centre too.", "Densities of states are of both spins, and are converged to about 5%, except beside narrow peaks and in dips. Those at the Fermi level are averaged over about 0.1 eV, so beside a steep edge they take in its tail.", "The empty d shell of Cs isn't projected on, though those of Ca, Sr and Ba are. So the other atoms' figures take in part of that weight, and can read up to about a fifth higher than they would beside one of those three.", "The rest of the states lies in shells that aren't named, such as most elements' outer s, or in no orbital, as between the atoms. Most metals' empty p shells aren't projected on, so their neighbours' counts and shares take in part of that weight.", "The d shell of Y is wide enough to take in part of the neighbours' states, so its weight in the filled states and at the Fermi level can be too high.", "These states are calculated without spin–orbit coupling, which would split Cs 5p."], "caution": "The crystal's structure or ground state is in some doubt; see the notes after the results.", "structure": {"cell": {"a": 7.904, "c": 20.096}, "sites": [["Cs", "6c", 0, 0, 0.3886], ["Y", "3a", 0, 0, 0], ["Cd", "9d", 0.5, 0, 0.5], ["F", "18h", 0.1333, 0.8667, 0.9416], ["F", "18h", 0.1358, 0.8642, 0.1871]], "relaxed_in": "r²SCAN", "starting_structure": "a calculated one from the Alexandria database"}, "values": {"filled_shells": {"Cs 5p": {"electrons_per_atom": 6.0, "centre_eV": -5.5, "lower_mark_eV": -5.7, "upper_mark_eV": -5.3}, "Y 4d": {"electrons_per_atom": 1.0, "centre_eV": -2.2, "lower_mark_eV": -3.7, "upper_mark_eV": -1.4}, "Cd 4d": {"electrons_per_atom": 9.8, "centre_eV": -5.06, "lower_mark_eV": -5.9, "upper_mark_eV": -2.3}, "F 2p": {"electrons_per_atom": 5.7, "centre_eV": -1.75, "lower_mark_eV": -3.8, "upper_mark_eV": -0.8}}, "states_at_the_fermi_level_per_eV_per_atom": 0.26, "mean_states_per_eV_per_atom_in_ranges_from_the_fermi_level": {"−1.5 to 0 eV": 1.24, "−0.3 to 0 eV": 0.38, "0 to 0.3 eV": 0.15, "0 to 1.5 eV": 0.037}, "shares_at_the_fermi_level_percent": {"F 2p": 73, "Cd 4d": 25, "the rest": 1}, "states_at_the_fermi_level_per_eV_per_atom_of_its_element": {"Y 4d": 0.009, "Cd 4d": 0.39, "F 2p": 0.29}}, "ground_state": {"method": "r²SCAN", "program": "our DFT code", "energy_above_hull_meV_per_atom": 76, "magnetic_order": "none"}, "notes_on_the_results": {"notes": ["Within 1.5 eV of the Fermi level the density of states, per eV and atom and averaged over about 0.1 eV, is highest (3.26) at −1.40 eV. It stays above half of that from −1.73 to −1.12 eV, which reaches beyond those 1.5 eV. Within 1.5 eV of the Fermi level it is lowest (0.000) at the upper end of that range.", "The remaining notes are on the crystal's structure and ground state.", "The ground state's Fermi level lies about 0.4 eV below a gap of about 4.9 eV, with 1 hole between them for every 18 atoms.", "By the formula's charges, its anions' p bands have holes, which r²SCAN tends to spread too far. A real crystal would probably trap those, on single anions or between two, and so have a gap."]}, "run_times": {"this_property": ["Our DFT code, r²SCAN single point with density of states, 2 runs (18 atoms, 10×10×10 k-mesh for the density of states, spin-polarised): 2.5 min (6×6×6 k-mesh) and 3.2 min (9×9×9 k-mesh) on 16 vCPUs (Intel Xeon)."]}}